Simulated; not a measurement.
{"material": "amorphous Tm₀.₇Sc₀.₃O₁.₅ on GaN", "family": "amorphous insulators on GaN and silicon carbide", "design": {"channel": "GaN", "host": "Tm", "guest": "Sc", "share": 0.3, "nitrogen": 0}, "what": "one cell of amorphous Tm₀.₇Sc₀.₃O₁.₅", "formula": "Sc12Tm28O60", "method": "Quenched from the melt with the learned potential PET-MAD, which also gave the vibrations, and relaxed with its cell in r²SCAN (our DFT code). The gap with vibrations is from one snapshot, so its difference from the gap at rest is noisy. A gap is at Γ. It passes over one filled level for every 20 anions, and up to as many empty ones that are spread over fewer than ten atoms. The optical permittivity is from r²SCAN in VASP.", "check_against_measurements": {"summary": "Barriers for holes were compared with 18 photoemission values from three groups, mostly of simple oxides on GaN. A change of insulator within one group's values was 0.63 eV off, against 1.03 eV for predicting no change, but among the metal oxides alone it was hardly better than predicting no change. Barriers for electrons failed the same check (1.6 eV off, no better than no change), and oxynitrides, the interface's own dipole and the other properties are unchecked.", "properties": {"barrier for holes": {"bar": "missed, with an error in a change of 0.63 eV, where 0.5 was allowed and predicting no change gives 1.03", "least_change_taken_as_resolved": "0.65 eV"}}, "failed": {"barrier for electrons": "an error in a change of 1.63 eV, against a bar of 0.50 and 1.60 for predicting no change"}}, "known_limit": "Against 12 measured cases on GaN and SiC, ten of this method's conduction edges were within about 0.8 eV, as often high as low. MgO's was about 3 eV too low, and that of an oxide of Al and Ti 1.5 eV too high. So a change in the barrier for electrons between insulators was no better than predicting none. Where our DFT code holds a lanthanide's 4f shell in the core, it uses pslibrary's PAW files with an added f projector. That projector was set by agreement with VASP, so a repeat in VASP isn't wholly independent.", "caveats": ["The learned potential treated Tm as Lu. DFT has Tm with its 4f shell in the core, so the edges leave out any 4f levels.", "By our own rule, a cell is partly crystallised if its cations' strongest Bragg peak is over half a perfect crystal's. Glassy ones have 0.15 to 0.4 of it, and some lie between.", "The hybrid's gaps of these glasses can miss those of real films by about 2 eV either way. Silica's is 9.9 eV against a measured 8.9 (Afanas'ev and Stesmans, 2000), and MgO's barriers on GaN are 2.3 eV for holes and 0.1 for electrons, against a measured 1.2 and 2.8 (Supardan and colleagues, 2019)."], "quench_ps": 13.8, "partly_crystallised": false, "density_g_cm3": 7.596, "optical_permittivity_zz": 3.903, "gap_ev": {"r2scan": 4.353, "hse06": 5.376, "dielectric_dependent_pbe0": 6.169, "dielectric_dependent_pbe0_with_vibrations": 5.909}, "cations": {"Sc": {"anions_around": 5.667, "median_bond_angstrom": 2.094}, "Tm": {"anions_around": 6.179, "median_bond_angstrom": 2.238}}, "largest_force_left_ev_angstrom": 0.021, "structure_from_learned_potential": {"lattice_angstrom": [[11.061, 0.0, 0.0], [0.0, 11.061, 0.0], [0.0, 0.0, 11.061]], "sites_fractional": [["O", 0.0725, 0.7605, 0.2187], ["Tm", 0.1482, 0.4496, 0.7504], ["O", 0.9771, 0.4128, 0.2722], ["O", 0.8759, 0.9729, 0.1381], ["Tm", 0.5782, 0.8594, 0.6368], ["Tm", 0.2221, 0.636, 0.9854], ["O", 0.236, 0.2508, 0.9562], ["Tm", 0.4033, 0.351, 0.9343], ["O", 0.9853, 0.4605, 0.6305], ["O", 0.7946, 0.5144, 0.7836], ["Sc", 0.2238, 0.7278, 0.5335], ["O", 0.2872, 0.0748, 0.4942], ["Tm", 0.8316, 0.5331, 0.234], ["O", 0.0787, 0.5243, 0.924], ["O", 0.6769, 0.4247, 0.2704], ["Sc", 0.1494, 0.1863, 0.5658], ["Sc", 0.5155, 0.5759, 0.4433], ["Tm", 0.2898, 0.3756, 0.3177], ["O", 0.8187, 0.732, 0.9387], ["Tm", 0.7459, 0.8292, 0.0927], ["O", 0.9804, 0.2062, 0.0801], ["O", 0.3905, 0.5575, 0.5736], ["Tm", 0.8709, 0.3263, 0.7434], ["Sc", 0.364, 0.0213, 0.6529], ["O", 0.4753, 0.2448, 0.0841], ["O", 0.5851, 0.726, 0.0465], ["O", 0.1847, 0.9955, 0.9661], ["O", 0.6951, 0.9573, 0.9438], ["O", 0.2922, 0.8053, 0.3663], ["Tm", 0.7825, 0.5919, 0.6014], ["Tm", 0.628, 0.1482, 0.7478], ["O", 0.2007, 0.2651, 0.1946], ["Sc", 0.1848, 0.969, 0.3843], ["O", 0.7814, 0.4914, 0.0527], ["O", 0.0528, 0.0885, 0.4403], ["O", 0.1393, 0.3212, 0.4339], ["O", 0.2536, 0.3092, 0.6687], ["O", 0.7339, 0.9814, 0.6648], ["O", 0.5005, 0.9864, 0.7725], ["Tm", 0.9574, 0.7737, 0.3747], ["Tm", 0.1893, 0.8615, 0.8087], ["Sc", 0.4614, 0.1135, 0.4245], ["Sc", 0.8406, 0.114, 0.0002], ["O", 0.0775, 0.7687, 0.9349], ["O", 0.8856, 0.5954, 0.4326], ["O", 0.3351, 0.7729, 0.8891], ["Tm", 0.3885, 0.6532, 0.7433], ["O", 0.3862, 0.0573, 0.2681], ["Tm", 0.2757, 0.1092, 0.099], ["Tm", 0.4363, 0.3503, 0.6158], ["O", 0.3924, 0.5363, 0.3025], ["O", 0.1381, 0.0214, 0.2157], ["O", 0.7165, 0.1658, 0.125], ["O", 0.5293, 0.9328, 0.4631], ["O", 0.5432, 0.705, 0.2986], ["O", 0.8326, 0.9331, 0.4054], ["O", 0.2061, 0.5133, 0.14], ["Tm", 0.0324, 0.213, 0.283], ["Sc", 0.7756, 0.0615, 0.2725], ["O", 0.3532, 0.8302, 0.6421], ["O", 0.6256, 0.4586, 0.5327], ["O", 0.1527, 0.5943, 0.422], ["Sc", 0.5442, 0.096, 0.1562], ["O", 0.437, 0.3054, 0.421], ["O", 0.8029, 0.7279, 0.2496], ["Tm", 0.8226, 0.8905, 0.81], ["O", 0.8473, 0.1955, 0.3739], ["Sc", 0.222, 0.6566, 0.2613], ["Tm", 0.098, 0.14, 0.8516], ["O", 0.9522, 0.0066, 0.8882], ["Tm", 0.4304, 0.8645, 0.2424], ["O", 0.5705, 0.7199, 0.7865], ["O", 0.6318, 0.934, 0.2207], ["O", 0.0302, 0.3211, 0.8514], ["Tm", 0.9523, 0.6397, 0.8381], ["O", 0.9945, 0.1737, 0.6667], ["O", 0.8757, 0.7419, 0.6901], ["Tm", 0.6574, 0.3487, 0.093], ["O", 0.6392, 0.7053, 0.5302], ["Tm", 0.6731, 0.8206, 0.3777], ["O", 0.3426, 0.7208, 0.1327], ["O", 0.4899, 0.1567, 0.6041], ["O", 0.5297, 0.4834, 0.0194], ["O", 0.516, 0.3104, 0.7908], ["O", 0.0946, 0.8438, 0.4936], ["Tm", 0.8735, 0.0844, 0.5412], ["Tm", 0.0515, 0.908, 0.0804], ["Tm", 0.5048, 0.868, 0.9282], ["Sc", 0.4842, 0.6062, 0.1549], ["O", 0.4341, 0.9777, 0.0655], ["Sc", 0.0269, 0.4703, 0.4481], ["O", 0.3177, 0.5111, 0.8564], ["O", 0.7512, 0.2323, 0.6064], ["O", 0.2027, 0.0413, 0.7213], ["O", 0.7639, 0.223, 0.8736], ["Tm", 0.6734, 0.5934, 0.9201], ["Tm", 0.0925, 0.3654, 0.0459], ["O", 0.1766, 0.6683, 0.7094], ["Tm", 0.6813, 0.3025, 0.4261], ["O", 0.6141, 0.1472, 0.3334]]}, "structure_after_r2scan": {"lattice_angstrom": [[11.214, 0.026, -0.068], [0.026, 10.96, -0.096], [-0.068, -0.096, 11.081]], "sites_fractional": [["O", 0.0792, 0.7625, 0.2157], ["Tm", 0.1424, 0.4527, 0.752], ["O", 0.9843, 0.4124, 0.261], ["O", 0.8753, 0.9736, 0.1416], ["Tm", 0.5673, 0.8605, 0.6332], ["Tm", 0.2251, 0.6404, 0.9884], ["O", 0.2321, 0.254, 0.9599], ["Tm", 0.3994, 0.3524, 0.9361], ["O", 0.9784, 0.4598, 0.625], ["O", 0.7883, 0.5153, 0.7783], ["Sc", 0.2271, 0.7214, 0.5297], ["O", 0.2839, 0.0726, 0.4981], ["Tm", 0.834, 0.5313, 0.2259], ["O", 0.0845, 0.5258, 0.9299], ["O", 0.6884, 0.4155, 0.2522], ["Sc", 0.1418, 0.1807, 0.5688], ["Sc", 0.5263, 0.5763, 0.4444], ["Tm", 0.2829, 0.3861, 0.3282], ["O", 0.8063, 0.7363, 0.9379], ["Tm", 0.74, 0.8329, 0.0926], ["O", 0.986, 0.1975, 0.073], ["O", 0.4067, 0.5517, 0.5768], ["Tm", 0.8644, 0.3276, 0.7438], ["Sc", 0.3553, 0.0217, 0.6593], ["O", 0.4816, 0.2453, 0.0764], ["O", 0.5816, 0.729, 0.0457], ["O", 0.1804, 0.9966, 0.9674], ["O", 0.6943, 0.9638, 0.9429], ["O", 0.2957, 0.8031, 0.3679], ["Tm", 0.7993, 0.594, 0.5974], ["Tm", 0.6234, 0.147, 0.7502], ["O", 0.2012, 0.2675, 0.2008], ["Sc", 0.1859, 0.9644, 0.3862], ["O", 0.789, 0.4992, 0.0395], ["O", 0.0495, 0.0785, 0.4429], ["O", 0.1296, 0.312, 0.4361], ["O", 0.2469, 0.3098, 0.6704], ["O", 0.7272, 0.9791, 0.6633], ["O", 0.4959, 0.9895, 0.7758], ["Tm", 0.9574, 0.7813, 0.3632], ["Tm", 0.175, 0.8586, 0.8064], ["Sc", 0.4591, 0.1151, 0.4296], ["Sc", 0.8373, 0.1104, 0.0019], ["O", 0.0736, 0.7672, 0.9379], ["O", 0.9003, 0.6027, 0.4249], ["O", 0.3273, 0.7803, 0.8866], ["Tm", 0.3845, 0.6537, 0.7432], ["O", 0.3861, 0.0622, 0.2716], ["Tm", 0.2754, 0.1102, 0.1014], ["Tm", 0.425, 0.3471, 0.6208], ["O", 0.4075, 0.5298, 0.3019], ["O", 0.1394, 0.0234, 0.2186], ["O", 0.7164, 0.1643, 0.1284], ["O", 0.5254, 0.9275, 0.454], ["O", 0.5509, 0.7028, 0.2998], ["O", 0.8335, 0.9354, 0.405], ["O", 0.2146, 0.5132, 0.141], ["Tm", 0.0365, 0.2038, 0.2832], ["Sc", 0.7732, 0.0628, 0.2733], ["O", 0.3539, 0.8302, 0.6368], ["O", 0.6528, 0.4703, 0.5156], ["O", 0.1766, 0.5697, 0.4156], ["Sc", 0.5427, 0.1022, 0.1626], ["O", 0.4297, 0.3056, 0.4292], ["O", 0.8036, 0.729, 0.2442], ["Tm", 0.8185, 0.8883, 0.8079], ["O", 0.8503, 0.1975, 0.3748], ["Sc", 0.2268, 0.659, 0.2602], ["Tm", 0.0905, 0.1433, 0.8571], ["O", 0.9481, 0.0044, 0.8886], ["Tm", 0.436, 0.8664, 0.2495], ["O", 0.5634, 0.7247, 0.7865], ["O", 0.6325, 0.9369, 0.2233], ["O", 0.0226, 0.3269, 0.8515], ["Tm", 0.9395, 0.6301, 0.8595], ["O", 0.9887, 0.1717, 0.6692], ["O", 0.8917, 0.7368, 0.7042], ["Tm", 0.6684, 0.3438, 0.0654], ["O", 0.6512, 0.7118, 0.5349], ["Tm", 0.6772, 0.8214, 0.3802], ["O", 0.3489, 0.7191, 0.1367], ["O", 0.4826, 0.1522, 0.6103], ["O", 0.5338, 0.4838, 0.0141], ["O", 0.512, 0.3112, 0.7928], ["O", 0.0974, 0.8331, 0.4892], ["Tm", 0.8681, 0.0849, 0.5427], ["Tm", 0.0498, 0.9128, 0.079], ["Tm", 0.4985, 0.8714, 0.9295], ["Sc", 0.489, 0.6019, 0.1574], ["O", 0.4342, 0.9798, 0.0719], ["Sc", 0.0299, 0.4685, 0.4429], ["O", 0.3155, 0.5136, 0.8568], ["O", 0.7452, 0.2304, 0.6085], ["O", 0.1944, 0.041, 0.7238], ["O", 0.7564, 0.2343, 0.8857], ["Tm", 0.6629, 0.5979, 0.9133], ["Tm", 0.0922, 0.3686, 0.0549], ["O", 0.1838, 0.6626, 0.7016], ["Tm", 0.6891, 0.3061, 0.4171], ["O", 0.613, 0.1465, 0.3397]]}, "run_times": ["r²SCAN and HSE06 on the channel's crystal in our DFT code (4 atoms): 11 s on 16 vCPUs (Intel Xeon).", "melt, quench and vibrations of the glass with PET-MAD, 6 runs (100 atoms): 1,256 to 1,985 s each on 4 vCPUs (AMD EPYC, Intel Xeon).", "r²SCAN relaxation of the glass in our DFT code, 6 runs (100 atoms): 142 to 377 s each on 16 vCPUs (Intel Xeon).", "levels of the glass in our DFT code, once with HSE06 and twice with dielectric-dependent PBE0, 6 runs (100 atoms): 324 to 745 s each on 16 vCPUs (Intel Xeon).", "melt and quench of the insulator on the channel with PET-MAD, 10 runs (277 atoms): 905 to 1,553 s each on 16 vCPUs (AMD EPYC, Intel Xeon).", "r²SCAN relaxation of the stack in our DFT code, 10 runs (367 atoms): 356 to 975 s each on 16 vCPUs (Intel Xeon)."]}